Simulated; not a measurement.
{"formula": "CdP2", "space_group": "P4_32_12", "property": "point defect", "of": {"defect": "S on P's site", "site": ["P", "8b", 0.0202, 0.0231, 0.626]}, "method": {"name": "HSE06 supercell at one k-point, with the atoms held where r²SCAN left them after a search in PBEsol, and corrected for its size", "program": "VASP 6.6.1, with our DFT code for the band gap and the permittivities, and pydefect 0.10.1 for the correction", "known_error": "Twenty donors' levels were 0.13 eV from measured ones on average, but the eight deeper than 0.1 eV were 0.3 off and the worst 1.2."}, "notes": ["Charges from +1 to −1 were calculated, in a supercell of 96 atoms whose images lie 10.6 Å apart. There, at one mean-value k-point, away from Γ, VASP relaxed eleven defect structures with PBEsol, and then, with r²SCAN, the best at each charge that the defect held. A relaxation stops, often at its first step in the second functional, once it is predicted to gain under 4 meV more in the first or 8 meV in the second, and that gain is counted. One that runs out of steps may have up to 50 meV left. The size correction (after Kumagai and Oba) uses a static permittivity of 10.4 to 10.8 by axis. Of two sites it is on the one that is lowest at a charge of +1, by 0.12 eV in PBEsol. Its other charges were started only there, and on another site its levels may differ.", "Only the nearest neighbours are listed, so longer bonds may be left out.", "The remaining notes are on the crystal's structure and ground state.", "The gap in r²SCAN is typically 20 to 30% too narrow, by our tests."], "values": {"host_band_gap_eV": 2.14, "stable_charges": [1, -1], "further_charges_may_be_stable": true, "transition_levels": [{"charges": "+1/-1", "above_valence_band_eV": 1.58, "below_conduction_band_eV": 0.56}]}, "structure": {"cell": {"a": 5.317, "c": 19.838}, "sites": [["Cd", "8b", 0.1264, 0.3477, 0.2016], ["P", "8b", 0.0202, 0.0231, 0.626], ["P", "8b", 0.1925, 0.7147, 0.4348]], "relaxed_in": "r²SCAN", "starting_structure": "a calculated one from the Materials Project"}, "ground_state": {"method": "r²SCAN", "program": "our DFT code", "energy_above_hull_meV_per_atom": 0, "magnetic_order": "none"}, "notes_on_the_results": {"notes": ["VASP then ran HSE06 on three of the defect's structures and on the perfect cell, with the atoms held. Those are the states that were stable in r²SCAN or might become so, and the hybrid hasn't tested any other charge. The valence-band top is the perfect cell's highest level, moved by r²SCAN's step from its k-point to the true top, and the gap of 2.1 eV is HSE06's by our DFT code.", "As the Fermi level rises through the gap, the defect's charge goes from +1 to −1. (+1/−1) lies 1.58 eV above the valence-band top and 0.56 eV below the conduction-band bottom. It takes more than one electron at once, but there the charge 0 lies 0.04 eV higher, so near that a negative U isn't shown.", "Counting from the valence-band top, the study from r²SCAN's energies, in the same gap, has (+1/0) at 1.50 eV; (0/−1) at 1.53 eV.", "At a charge of +1, it has 2 P at 2.14 to 2.23 Å, where P had 2 P at 2.17 to 2.22 Å and 2 Cd at 2.60 Å (of which 2 Cd are now 2.83 Å away). At a charge of −1, it has 1 P at 2.12 Å and 2 Cd at 2.58 to 2.63 Å, where P had 2 P at 2.17 to 2.22 Å and 2 Cd at 2.60 Å (of which 1 P is now 3.22 Å away), and lies 1.1 Å off the site."]}, "run_times": {"this_property": ["Our DFT code, r²SCAN single point (24 atoms, 18 k-points): 18 s on 4 vCPUs (AMD EPYC).", "Our DFT code, HSE06 single point with band energies (24 atoms, 18 k-points, bands at 4 k-points): 2.9 min on 16 vCPUs (AMD EPYC).", "Our DFT code, r²SCAN single point with band energies (24 atoms, 36 k-points, bands at 4 k-points): 22 s on 4 vCPUs (AMD EPYC).", "Our DFT code, r²SCAN DFPT Γ-point phonons, permittivity and Born charges with their ground state (24 atoms, 32 k-points, further k-points of its own for the field's response): 2.2 min on 16 vCPUs (AMD EPYC).", "pydefect, finite-size charge corrections, 12 runs: 2 to 3 s each on 4 vCPUs (AMD EPYC), summing to 31 s.", "Its runs, timed or not, include those on the perfect crystal, and the semilocal search for the defect's structures."]}}